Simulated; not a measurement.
{"material": "amorphous Hf₀.₉Si₀.₁O₁.₇₁N₀.₁₉ on GaN", "family": "amorphous insulators on GaN and silicon carbide", "design": {"channel": "GaN", "host": "Hf", "guest": "Si", "share": 0.1, "nitrogen": 0.1}, "what": "one periodic stack of amorphous Hf₀.₉Si₀.₁O₁.₇₁N₀.₁₉ and GaN(0001), with two interfaces", "formula": "Ga120Hf33H18N128O71Si4", "method": "Quenched from the melt with the learned potential PET-MAD, and partly relaxed in r²SCAN with the channel's inner planes held. The barriers use this stack's line-up, HSE06 edges for the channel, and dielectric-dependent PBE0 edges for the vibrating glass. The channel is two mirrored halves, whose backs are capped with hydrogen and face each other across a gap.", "check_against_measurements": {"summary": "Barriers for holes were compared with 18 photoemission values from three groups, mostly of simple oxides on GaN. A change of insulator within one group's values was 0.63 eV off, against 1.03 eV for predicting no change, but among the metal oxides alone it was hardly better than predicting no change. Barriers for electrons failed the same check (1.6 eV off, no better than no change), and oxynitrides, the interface's own dipole and the other properties are unchecked.", "properties": {"barrier for holes": {"bar": "missed, with an error in a change of 0.63 eV, where 0.5 was allowed and predicting no change gives 1.03", "least_change_taken_as_resolved": "0.65 eV"}}, "failed": {"barrier for electrons": "an error in a change of 1.63 eV, against a bar of 0.50 and 1.60 for predicting no change"}}, "known_limit": "Against 12 measured cases on GaN and SiC, ten of this method's conduction edges were within about 0.8 eV, as often high as low. MgO's was about 3 eV too low, and that of an oxide of Al and Ti 1.5 eV too high. So a change in the barrier for electrons between insulators was no better than predicting none.", "caveats": ["By our own rule, a cell is partly crystallised if its cations' strongest Bragg peak is over half a perfect crystal's. Glassy ones have 0.15 to 0.4 of it, and some lie between.", "The hybrid's gaps of these glasses can miss those of real films by about 2 eV either way. Silica's is 9.9 eV against a measured 8.9 (Afanas'ev and Stesmans, 2000), and MgO's barriers on GaN are 2.3 eV for holes and 0.1 for electrons, against a measured 1.2 and 2.8 (Supardan and colleagues, 2019)."], "against_photoemission": "This very pair wasn't compared. In the check's HfO₂ on GaN, the barrier for holes is 0.31 eV above the median of 2 series of measurements (whose values span 1.3 eV). Nitrogen moves the valence edge, and this design may miss by another amount.", "quench_ps": 13.8, "partly_crystallised": false, "strongest_bragg_peak_of_the_cations": 0.286, "barriers_ev": {"electrons": 2.258, "holes": 0.055}, "r2scan_gap_at_one_k_point_ev": 1.664, "largest_force_left_ev_angstrom": 0.133, "structure_from_learned_potential": {"lattice_angstrom": [[9.567, 5.524, 0.0], [-9.567, 5.524, 0.0], [0.0, 0.0, 44.554]], "sites_fractional": [["Ga", 0.0013, 0.505, 0.6303], ["Ga", 0.1697, 0.8331, 0.6283], ["Ga", 0.9937, 0.9977, 0.6283], ["Ga", 0.1661, 0.3334, 0.6223], ["Ga", 0.3329, 0.6671, 0.6294], ["Ga", 0.3355, 0.1644, 0.6318], ["Ga", 0.5029, 0.506, 0.6316], ["Ga", 0.6689, 0.8383, 0.6331], ["Ga", 0.4989, 0.9948, 0.6301], ["Ga", 0.6642, 0.3294, 0.6302], ["Ga", 0.8324, 0.6675, 0.628], ["Ga", 0.8341, 0.1699, 0.629], ["N", 0.1657, 0.665, 0.6142], ["N", 0.3337, 0.0015, 0.6149], ["N", 0.1683, 0.166, 0.616], ["N", 0.3354, 0.4992, 0.6156], ["N", 0.5026, 0.8304, 0.6153], ["N", 0.4983, 0.3356, 0.6176], ["N", 0.6662, 0.6698, 0.6156], ["N", 0.8309, 0.0023, 0.6148], ["N", 0.6652, 0.1646, 0.615], ["N", 0.8305, 0.4983, 0.6156], ["N", 0.0006, 0.8336, 0.6151], ["N", 0.0017, 0.3384, 0.615], ["Ga", 0.1665, 0.6662, 0.571], ["Ga", 0.3339, 0.0003, 0.5715], ["Ga", 0.1675, 0.1649, 0.5709], ["Ga", 0.3358, 0.502, 0.5709], ["Ga", 0.5015, 0.8336, 0.5719], ["Ga", 0.4998, 0.3338, 0.5725], ["Ga", 0.6665, 0.668, 0.5719], ["Ga", 0.8316, 0.9993, 0.5714], ["Ga", 0.6658, 0.1659, 0.5715], ["Ga", 0.8327, 0.4995, 0.5716], ["Ga", 0.0003, 0.833, 0.5712], ["Ga", 0.9985, 0.3341, 0.5706], ["N", 0.0, 0.5, 0.5571], ["N", 0.1667, 0.8333, 0.5571], ["N", 0.0, 0.0, 0.5571], ["N", 0.1667, 0.3333, 0.5571], ["N", 0.3333, 0.6667, 0.5571], ["N", 0.3333, 0.1667, 0.5571], ["N", 0.5, 0.5, 0.5571], ["N", 0.6667, 0.8333, 0.5571], ["N", 0.5, 0.0, 0.5571], ["N", 0.6667, 0.3333, 0.5571], ["N", 0.8333, 0.6667, 0.5571], ["N", 0.8333, 0.1667, 0.5571], ["Ga", 0.0, 0.5, 0.5132], ["Ga", 0.1667, 0.8333, 0.5132], ["Ga", 0.0, 0.0, 0.5132], ["Ga", 0.1667, 0.3333, 0.5132], ["Ga", 0.3333, 0.6667, 0.5132], ["Ga", 0.3333, 0.1667, 0.5132], ["Ga", 0.5, 0.5, 0.5132], ["Ga", 0.6667, 0.8333, 0.5132], ["Ga", 0.5, 0.0, 0.5132], ["Ga", 0.6667, 0.3333, 0.5132], ["Ga", 0.8333, 0.6667, 0.5132], ["Ga", 0.8333, 0.1667, 0.5132], ["N", 0.1667, 0.6667, 0.4988], ["N", 0.3333, 1.0, 0.4988], ["N", 0.1667, 0.1667, 0.4988], ["N", 0.3333, 0.5, 0.4988], ["N", 0.5, 0.8333, 0.4988], ["N", 0.5, 0.3333, 0.4988], ["N", 0.6667, 0.6667, 0.4988], ["N", 0.8333, 1.0, 0.4988], ["N", 0.6667, 0.1667, 0.4988], ["N", 0.8333, 0.5, 0.4988], ["N", 0.0, 0.8333, 0.4988], ["N", 1.0, 0.3333, 0.4988], ["Ga", 0.1667, 0.6667, 0.4549], ["Ga", 0.3333, 1.0, 0.4549], ["Ga", 0.1667, 0.1667, 0.4549], ["Ga", 0.3333, 0.5, 0.4549], ["Ga", 0.5, 0.8333, 0.4549], ["Ga", 0.5, 0.3333, 0.4549], ["Ga", 0.6667, 0.6667, 0.4549], ["Ga", 0.8333, 1.0, 0.4549], ["Ga", 0.6667, 0.1667, 0.4549], ["Ga", 0.8333, 0.5, 0.4549], ["Ga", 0.0, 0.8333, 0.4549], ["Ga", 1.0, 0.3333, 0.4549], ["N", 0.0, 0.5, 0.4405], ["N", 0.1667, 0.8333, 0.4405], ["N", 0.0, 0.0, 0.4405], ["N", 0.1667, 0.3333, 0.4405], ["N", 0.3333, 0.6667, 0.4405], ["N", 0.3333, 0.1667, 0.4405], ["N", 0.5, 0.5, 0.4405], ["N", 0.6667, 0.8333, 0.4405], ["N", 0.5, 0.0, 0.4405], ["N", 0.6667, 0.3333, 0.4405], ["N", 0.8333, 0.6667, 0.4405], ["N", 0.8333, 0.1667, 0.4405], ["Ga", 0.0, 0.5, 0.3966], ["Ga", 0.1667, 0.8333, 0.3966], ["Ga", 0.0, 0.0, 0.3966], ["Ga", 0.1667, 0.3333, 0.3966], ["Ga", 0.3333, 0.6667, 0.3966], ["Ga", 0.3333, 0.1667, 0.3966], ["Ga", 0.5, 0.5, 0.3966], ["Ga", 0.6667, 0.8333, 0.3966], ["Ga", 0.5, 0.0, 0.3966], ["Ga", 0.6667, 0.3333, 0.3966], ["Ga", 0.8333, 0.6667, 0.3966], ["Ga", 0.8333, 0.1667, 0.3966], ["N", 0.1667, 0.6667, 0.3822], ["N", 0.3333, 1.0, 0.3822], ["N", 0.1667, 0.1667, 0.3822], ["N", 0.3333, 0.5, 0.3822], ["N", 0.5, 0.8333, 0.3822], ["N", 0.5, 0.3333, 0.3822], ["N", 0.6667, 0.6667, 0.3822], ["N", 0.8333, 1.0, 0.3822], ["N", 0.6667, 0.1667, 0.3822], ["N", 0.8333, 0.5, 0.3822], ["N", 0.0, 0.8333, 0.3822], ["N", 1.0, 0.3333, 0.3822], ["H", 0.3333, 1.0, 0.3593], ["H", 0.1667, 0.1667, 0.3593], ["H", 0.3333, 0.5, 0.3593], ["H", 0.5, 0.8333, 0.3593], ["H", 0.6667, 0.6667, 0.3593], ["H", 0.6667, 0.1667, 0.3593], ["H", 0.8333, 0.5, 0.3593], ["H", 0.0, 0.8333, 0.3593], ["H", 1.0, 0.3333, 0.3593], ["Ga", 0.9985, 0.5011, 0.9989], ["Ga", 0.1634, 0.8283, 0.0], ["Ga", 0.9958, 0.9943, 0.0014], ["Ga", 0.1606, 0.3296, 0.0034], ["Ga", 0.3275, 0.6623, 0.0003], ["Ga", 0.3306, 0.1644, 0.0085], ["Ga", 0.494, 0.4979, 0.0022], ["Ga", 0.6645, 0.8378, 0.9986], ["Ga", 0.4959, 0.9986, 0.0008], ["Ga", 0.6677, 0.3312, 0.9996], ["Ga", 0.8244, 0.6664, 0.9965], ["Ga", 0.8287, 0.1645, 0.9979], ["N", 0.1636, 0.6621, 0.0153], ["N", 0.3288, 0.9973, 0.0154], ["N", 0.1633, 0.1638, 0.016], ["N", 0.3286, 0.4969, 0.0156], ["N", 0.4944, 0.8292, 0.0138], ["N", 0.4997, 0.3325, 0.0145], ["N", 0.6609, 0.6675, 0.0134], ["N", 0.8306, 0.0001, 0.0147], ["N", 0.6648, 0.1658, 0.0146], ["N", 0.8314, 0.5035, 0.0129], ["N", 0.994, 0.8259, 0.0134], ["N", 0.9942, 0.3316, 0.0141], ["Ga", 0.1661, 0.6653, 0.0585], ["Ga", 0.3328, 0.9975, 0.0595], ["Ga", 0.1647, 0.166, 0.06], ["Ga", 0.333, 0.5005, 0.0591], ["Ga", 0.4997, 0.8323, 0.058], ["Ga", 0.5022, 0.3348, 0.0594], ["Ga", 0.6674, 0.6681, 0.0578], ["Ga", 0.8324, 0.0004, 0.0581], ["Ga", 0.6674, 0.1669, 0.0581], ["Ga", 0.834, 0.5017, 0.0573], ["Ga", 0.9988, 0.8313, 0.0577], ["Ga", 0.9978, 0.3331, 0.0581], ["N", 0.0, 0.5, 0.0727], ["N", 0.1667, 0.8333, 0.0727], ["N", 0.0, 0.0, 0.0727], ["N", 0.1667, 0.3333, 0.0727], ["N", 0.3333, 0.6667, 0.0727], ["N", 0.3333, 0.1667, 0.0727], ["N", 0.5, 0.5, 0.0727], ["N", 0.6667, 0.8333, 0.0727], ["N", 0.5, 0.0, 0.0727], ["N", 0.6667, 0.3333, 0.0727], ["N", 0.8333, 0.6667, 0.0727], ["N", 0.8333, 0.1667, 0.0727], ["Ga", 0.0, 0.5, 0.1166], ["Ga", 0.1667, 0.8333, 0.1166], ["Ga", 0.0, 0.0, 0.1166], ["Ga", 0.1667, 0.3333, 0.1166], ["Ga", 0.3333, 0.6667, 0.1166], ["Ga", 0.3333, 0.1667, 0.1166], ["Ga", 0.5, 0.5, 0.1166], ["Ga", 0.6667, 0.8333, 0.1166], ["Ga", 0.5, 0.0, 0.1166], ["Ga", 0.6667, 0.3333, 0.1166], ["Ga", 0.8333, 0.6667, 0.1166], ["Ga", 0.8333, 0.1667, 0.1166], ["N", 0.1667, 0.6667, 0.131], ["N", 0.3333, 1.0, 0.131], ["N", 0.1667, 0.1667, 0.131], ["N", 0.3333, 0.5, 0.131], ["N", 0.5, 0.8333, 0.131], ["N", 0.5, 0.3333, 0.131], ["N", 0.6667, 0.6667, 0.131], ["N", 0.8333, 1.0, 0.131], ["N", 0.6667, 0.1667, 0.131], ["N", 0.8333, 0.5, 0.131], ["N", 0.0, 0.8333, 0.131], ["N", 1.0, 0.3333, 0.131], ["Ga", 0.1667, 0.6667, 0.1749], ["Ga", 0.3333, 1.0, 0.1749], ["Ga", 0.1667, 0.1667, 0.1749], ["Ga", 0.3333, 0.5, 0.1749], ["Ga", 0.5, 0.8333, 0.1749], ["Ga", 0.5, 0.3333, 0.1749], ["Ga", 0.6667, 0.6667, 0.1749], ["Ga", 0.8333, 1.0, 0.1749], ["Ga", 0.6667, 0.1667, 0.1749], ["Ga", 0.8333, 0.5, 0.1749], ["Ga", 0.0, 0.8333, 0.1749], ["Ga", 1.0, 0.3333, 0.1749], ["N", 0.0, 0.5, 0.1892], ["N", 0.1667, 0.8333, 0.1892], ["N", 0.0, 0.0, 0.1892], ["N", 0.1667, 0.3333, 0.1892], ["N", 0.3333, 0.6667, 0.1892], ["N", 0.3333, 0.1667, 0.1892], ["N", 0.5, 0.5, 0.1892], ["N", 0.6667, 0.8333, 0.1892], ["N", 0.5, 0.0, 0.1892], ["N", 0.6667, 0.3333, 0.1892], ["N", 0.8333, 0.6667, 0.1892], ["N", 0.8333, 0.1667, 0.1892], ["Ga", 0.0, 0.5, 0.2332], ["Ga", 0.1667, 0.8333, 0.2332], ["Ga", 0.0, 0.0, 0.2332], ["Ga", 0.1667, 0.3333, 0.2332], ["Ga", 0.3333, 0.6667, 0.2332], ["Ga", 0.3333, 0.1667, 0.2332], ["Ga", 0.5, 0.5, 0.2332], ["Ga", 0.6667, 0.8333, 0.2332], ["Ga", 0.5, 0.0, 0.2332], ["Ga", 0.6667, 0.3333, 0.2332], ["Ga", 0.8333, 0.6667, 0.2332], ["Ga", 0.8333, 0.1667, 0.2332], ["N", 0.1667, 0.6667, 0.2475], ["N", 0.3333, 1.0, 0.2475], ["N", 0.1667, 0.1667, 0.2475], ["N", 0.3333, 0.5, 0.2475], ["N", 0.5, 0.8333, 0.2475], ["N", 0.5, 0.3333, 0.2475], ["N", 0.6667, 0.6667, 0.2475], ["N", 0.8333, 1.0, 0.2475], ["N", 0.6667, 0.1667, 0.2475], ["N", 0.8333, 0.5, 0.2475], ["N", 0.0, 0.8333, 0.2475], ["N", 1.0, 0.3333, 0.2475], ["H", 0.3333, 1.0, 0.2704], ["H", 0.1667, 0.1667, 0.2704], ["H", 0.3333, 0.5, 0.2704], ["H", 0.5, 0.8333, 0.2704], ["H", 0.6667, 0.6667, 0.2704], ["H", 0.6667, 0.1667, 0.2704], ["H", 0.8333, 0.5, 0.2704], ["H", 0.0, 0.8333, 0.2704], ["H", 1.0, 0.3333, 0.2704], ["N", 0.9396, 0.3171, 0.7326], ["O", 0.4471, 0.0334, 0.8995], ["Hf", 0.999, 0.6831, 0.6977], ["O", 0.8698, 0.0356, 0.8435], ["Hf", 0.9452, 0.6363, 0.8792], ["O", 0.5875, 0.0235, 0.7687], ["N", 0.111, 0.1276, 0.8103], ["Hf", 0.693, 0.393, 0.8166], ["O", 0.1622, 0.8056, 0.6692], ["O", 0.7081, 0.2019, 0.9073], ["Si", 0.2569, 0.714, 0.8064], ["O", 0.6788, 0.8199, 0.794], ["O", 0.3323, 0.5882, 0.8655], ["O", 0.0398, 0.1619, 0.7124], ["Hf", 0.9548, 0.7226, 0.808], ["O", 0.227, 0.4329, 0.7121], ["O", 0.0001, 0.8755, 0.7752], ["N", 0.324, 0.8231, 0.8378], ["O", 0.3081, 0.6087, 0.9584], ["Hf", 0.1853, 0.9012, 0.7532], ["Hf", 0.6744, 0.4675, 0.7479], ["O", 0.8734, 0.8318, 0.8254], ["N", 0.0455, 0.5314, 0.8961], ["N", 0.8346, 0.1705, 0.955], ["Hf", 0.2728, 0.1866, 0.8392], ["O", 0.4589, 0.7496, 0.7213], ["Hf", 0.9594, 0.9376, 0.865], ["O", 0.5892, 0.6141, 0.9087], ["O", 0.1557, 0.721, 0.7261], ["Hf", 0.8285, 0.3396, 0.6975], ["O", 0.1088, 0.7941, 0.9037], ["O", 0.5001, 0.3476, 0.8995], ["O", 0.1389, 0.7468, 0.79], ["O", 0.4803, 0.609, 0.7651], ["Hf", 0.5581, 0.2175, 0.8807], ["O", 0.0085, 0.5094, 0.9571], ["Hf", 0.4779, 0.8004, 0.8657], ["O", 0.6205, 0.8755, 0.9009], ["O", 0.9721, 0.5056, 0.6715], ["Hf", 0.634, 0.475, 0.9331], ["O", 0.8635, 0.1991, 0.6697], ["O", 0.6657, 0.6376, 0.7207], ["O", 0.0038, 0.286, 0.9069], ["Hf", 0.1303, 0.3349, 0.8051], ["O", 0.565, 0.4564, 0.8401], ["Hf", 0.577, 0.8423, 0.7589], ["O", 0.7855, 0.9637, 0.7437], ["O", 0.0422, 0.8705, 0.7159], ["Hf", 0.4604, 0.501, 0.874], ["O", 0.8897, 0.1766, 0.7931], ["Hf", 0.1828, 0.6896, 0.9294], ["Si", 0.0885, 0.3127, 0.7294], ["Hf", 0.7458, 0.8023, 0.9226], ["O", 0.161, 0.3073, 0.7613], ["O", 0.012, 0.3292, 0.8425], ["O", 0.395, 0.8057, 0.7852], ["Hf", 0.5058, 0.1245, 0.6979], ["O", 0.1968, 0.8116, 0.9616], ["O", 0.6889, 0.1092, 0.7118], ["Hf", 0.8847, 0.3719, 0.9248], ["O", 0.7318, 0.3001, 0.8544], ["O", 0.4546, 0.4674, 0.9602], ["Hf", 0.5697, 0.6071, 0.8054], ["O", 0.7692, 0.6656, 0.955], ["O", 0.1747, 0.3249, 0.9609], ["O", 0.1681, 0.0473, 0.8726], ["O", 0.2152, 0.1003, 0.7402], ["O", 0.8409, 0.5227, 0.7192], ["Hf", 0.4305, 0.5476, 0.7199], ["O", 0.3303, 0.055, 0.7843], ["Hf", 0.2691, 0.9156, 0.8737], ["O", 0.3341, 0.7801, 0.8986], ["O", 0.329, 0.1471, 0.6744], ["O", 0.2624, 0.3309, 0.8627], ["O", 0.0632, 0.8039, 0.8481], ["O", 0.3373, 0.3764, 0.8057], ["O", 0.9893, 0.0117, 0.6689], ["O", 0.0084, 0.0053, 0.9612], ["Hf", 0.4684, 0.0114, 0.809], ["O", 0.6749, 0.8709, 0.9573], ["Hf", 0.3348, 0.2495, 0.7699], ["O", 0.5309, 0.5545, 0.6735], ["Hf", 0.8203, 0.0327, 0.6995], ["N", 0.4706, 0.9694, 0.6709], ["O", 0.6021, 0.9917, 0.8419], ["Hf", 0.9921, 0.1472, 0.9379], ["N", 0.7033, 0.8421, 0.6759], ["Si", 0.6894, 0.6862, 0.6851], ["O", 0.6447, 0.2809, 0.7317], ["O", 0.2002, 0.5481, 0.8068], ["Hf", 0.7594, 0.2175, 0.761], ["Hf", 0.1439, 0.0608, 0.6977], ["O", 0.5624, 0.6859, 0.8463], ["O", 0.4999, 0.0063, 0.9608], ["Hf", 0.9033, 0.9799, 0.7941], ["Hf", 0.3305, 0.7989, 0.6955], ["O", 0.903, 0.9964, 0.906], ["O", 0.6681, 0.1984, 0.8053], ["N", 0.4204, 0.1222, 0.8444], ["O", 0.6514, 0.2967, 0.6713], ["O", 0.2996, 0.4523, 0.912], ["O", 0.8031, 0.4166, 0.7767], ["O", 0.7904, 0.4874, 0.9074], ["O", 0.3576, 0.976, 0.7242], ["O", 0.7384, 0.5986, 0.7895], ["Hf", 0.6313, 0.0235, 0.9315], ["Hf", 0.799, 0.1675, 0.8359], ["O", 0.3134, 0.6489, 0.6693], ["O", 0.4508, 0.3813, 0.7348], ["O", 0.6763, 0.3538, 0.9588], ["O", 0.871, 0.5551, 0.8365], ["Si", 0.3133, 0.4679, 0.9473], ["Hf", 0.1417, 0.4286, 0.8777], ["O", 0.8213, 0.6725, 0.6707], ["O", 0.5384, 0.3435, 0.7838], ["O", 0.8507, 0.756, 0.8881]]}, "structure_after_r2scan": {"lattice_angstrom": [[9.567, 5.524, 0.0], [-9.567, 5.524, 0.0], [0.0, 0.0, 44.554]], "sites_fractional": [["Ga", 0.0053, 0.5068, 0.63], ["Ga", 0.1733, 0.8352, 0.6285], ["Ga", 0.9976, 0.9992, 0.6286], ["Ga", 0.1692, 0.335, 0.623], ["Ga", 0.3365, 0.6691, 0.6295], ["Ga", 0.3391, 0.166, 0.6318], ["Ga", 0.5071, 0.5082, 0.6316], ["Ga", 0.6728, 0.8399, 0.6333], ["Ga", 0.5031, 0.9968, 0.6305], ["Ga", 0.6682, 0.3315, 0.6303], ["Ga", 0.8363, 0.6691, 0.6281], ["Ga", 0.8384, 0.1723, 0.6288], ["N", 0.1694, 0.6674, 0.6141], ["N", 0.3375, 0.0033, 0.6149], ["N", 0.1716, 0.1677, 0.616], ["N", 0.3387, 0.5007, 0.6158], ["N", 0.506, 0.8319, 0.6152], ["N", 0.502, 0.3375, 0.6175], ["N", 0.6703, 0.6714, 0.6155], ["N", 0.8349, 0.0043, 0.6149], ["N", 0.6691, 0.167, 0.615], ["N", 0.8341, 0.5001, 0.6156], ["N", 0.004, 0.8352, 0.6151], ["N", 0.0055, 0.3406, 0.6146], ["Ga", 0.1668, 0.6666, 0.5712], ["Ga", 0.3343, 0.0005, 0.5717], ["Ga", 0.1678, 0.1652, 0.5712], ["Ga", 0.3361, 0.5021, 0.5712], ["Ga", 0.5018, 0.8338, 0.5721], ["Ga", 0.5003, 0.3341, 0.5727], ["Ga", 0.667, 0.6682, 0.572], ["Ga", 0.832, 0.9996, 0.5717], ["Ga", 0.6661, 0.1661, 0.5717], ["Ga", 0.8329, 0.4996, 0.5718], ["Ga", 0.0006, 0.8332, 0.5714], ["Ga", 0.999, 0.3344, 0.5706], ["N", 0.0, 0.5, 0.5571], ["N", 0.1667, 0.8333, 0.5571], ["N", 0.0, 0.0, 0.5571], ["N", 0.1667, 0.3333, 0.5571], ["N", 0.3333, 0.6667, 0.5571], ["N", 0.3333, 0.1667, 0.5571], ["N", 0.5, 0.5, 0.5571], ["N", 0.6667, 0.8333, 0.5571], ["N", 0.5, 0.0, 0.5571], ["N", 0.6667, 0.3333, 0.5571], ["N", 0.8333, 0.6667, 0.5571], ["N", 0.8333, 0.1667, 0.5571], ["Ga", 0.0, 0.5, 0.5132], ["Ga", 0.1667, 0.8333, 0.5132], ["Ga", 0.0, 0.0, 0.5132], ["Ga", 0.1667, 0.3333, 0.5132], ["Ga", 0.3333, 0.6667, 0.5132], ["Ga", 0.3333, 0.1667, 0.5132], ["Ga", 0.5, 0.5, 0.5132], ["Ga", 0.6667, 0.8333, 0.5132], ["Ga", 0.5, 0.0, 0.5132], ["Ga", 0.6667, 0.3333, 0.5132], ["Ga", 0.8333, 0.6667, 0.5132], ["Ga", 0.8333, 0.1667, 0.5132], ["N", 0.1667, 0.6667, 0.4988], ["N", 0.3333, 1.0, 0.4988], ["N", 0.1667, 0.1667, 0.4988], ["N", 0.3333, 0.5, 0.4988], ["N", 0.5, 0.8333, 0.4988], ["N", 0.5, 0.3333, 0.4988], ["N", 0.6667, 0.6667, 0.4988], ["N", 0.8333, 1.0, 0.4988], ["N", 0.6667, 0.1667, 0.4988], ["N", 0.8333, 0.5, 0.4988], ["N", 0.0, 0.8333, 0.4988], ["N", 1.0, 0.3333, 0.4988], ["Ga", 0.1667, 0.6667, 0.4549], ["Ga", 0.3333, 1.0, 0.4549], ["Ga", 0.1667, 0.1667, 0.4549], ["Ga", 0.3333, 0.5, 0.4549], ["Ga", 0.5, 0.8333, 0.4549], ["Ga", 0.5, 0.3333, 0.4549], ["Ga", 0.6667, 0.6667, 0.4549], ["Ga", 0.8333, 1.0, 0.4549], ["Ga", 0.6667, 0.1667, 0.4549], ["Ga", 0.8333, 0.5, 0.4549], ["Ga", 0.0, 0.8333, 0.4549], ["Ga", 1.0, 0.3333, 0.4549], ["N", 0.0, 0.5, 0.4405], ["N", 0.1667, 0.8333, 0.4405], ["N", 0.0, 0.0, 0.4405], ["N", 0.1667, 0.3333, 0.4405], ["N", 0.3333, 0.6667, 0.4405], ["N", 0.3333, 0.1667, 0.4405], ["N", 0.5, 0.5, 0.4405], ["N", 0.6667, 0.8333, 0.4405], ["N", 0.5, 0.0, 0.4405], ["N", 0.6667, 0.3333, 0.4405], ["N", 0.8333, 0.6667, 0.4405], ["N", 0.8333, 0.1667, 0.4405], ["Ga", 0.0, 0.5, 0.3966], ["Ga", 0.1667, 0.8333, 0.3966], ["Ga", 0.0, 0.0, 0.3966], ["Ga", 0.1667, 0.3333, 0.3966], ["Ga", 0.3333, 0.6667, 0.3966], ["Ga", 0.3333, 0.1667, 0.3966], ["Ga", 0.5, 0.5, 0.3966], ["Ga", 0.6667, 0.8333, 0.3966], ["Ga", 0.5, 0.0, 0.3966], ["Ga", 0.6667, 0.3333, 0.3966], ["Ga", 0.8333, 0.6667, 0.3966], ["Ga", 0.8333, 0.1667, 0.3966], ["N", 0.1667, 0.6667, 0.3822], ["N", 0.3333, 1.0, 0.3822], ["N", 0.1667, 0.1667, 0.3822], ["N", 0.3333, 0.5, 0.3822], ["N", 0.5, 0.8333, 0.3822], ["N", 0.5, 0.3333, 0.3822], ["N", 0.6667, 0.6667, 0.3822], ["N", 0.8333, 1.0, 0.3822], ["N", 0.6667, 0.1667, 0.3822], ["N", 0.8333, 0.5, 0.3822], ["N", 0.0, 0.8333, 0.3822], ["N", 1.0, 0.3333, 0.3822], ["H", 0.3333, 1.0, 0.3593], ["H", 0.1667, 0.1667, 0.3593], ["H", 0.3333, 0.5, 0.3593], ["H", 0.5, 0.8333, 0.3593], ["H", 0.6667, 0.6667, 0.3593], ["H", 0.6667, 0.1667, 0.3593], ["H", 0.8333, 0.5, 0.3593], ["H", 0.0, 0.8333, 0.3593], ["H", 1.0, 0.3333, 0.3593], ["Ga", 0.9998, 0.5011, 0.9986], ["Ga", 0.1647, 0.8284, 0.9996], ["Ga", 0.9972, 0.9952, 0.0013], ["Ga", 0.1627, 0.3305, 0.0032], ["Ga", 0.3284, 0.6625, 0.9997], ["Ga", 0.3314, 0.165, 0.0078], ["Ga", 0.4959, 0.4985, 0.0019], ["Ga", 0.6656, 0.8382, 0.9981], ["Ga", 0.4971, 0.9989, 0.0005], ["Ga", 0.6675, 0.3309, 0.9997], ["Ga", 0.8262, 0.6667, 0.9961], ["Ga", 0.8304, 0.1647, 0.9973], ["N", 0.165, 0.662, 0.0152], ["N", 0.33, 0.998, 0.0152], ["N", 0.1648, 0.1648, 0.0161], ["N", 0.3304, 0.4977, 0.0156], ["N", 0.4955, 0.8292, 0.0136], ["N", 0.5, 0.3329, 0.0149], ["N", 0.6627, 0.668, 0.0133], ["N", 0.8316, 1.0, 0.0146], ["N", 0.6666, 0.1661, 0.0145], ["N", 0.8326, 0.5035, 0.0129], ["N", 0.9956, 0.8263, 0.0134], ["N", 0.9961, 0.3321, 0.014], ["Ga", 0.1663, 0.6652, 0.0582], ["Ga", 0.333, 0.9977, 0.0591], ["Ga", 0.1649, 0.1662, 0.0598], ["Ga", 0.3331, 0.5006, 0.0589], ["Ga", 0.4997, 0.8322, 0.0576], ["Ga", 0.5021, 0.3348, 0.0591], ["Ga", 0.6677, 0.6684, 0.0575], ["Ga", 0.8323, 0.0004, 0.0578], ["Ga", 0.6677, 0.1669, 0.0578], ["Ga", 0.8342, 0.5019, 0.0571], ["Ga", 0.9988, 0.8311, 0.0575], ["Ga", 0.9979, 0.3332, 0.0578], ["N", 0.0, 0.5, 0.0727], ["N", 0.1667, 0.8333, 0.0727], ["N", 0.0, 0.0, 0.0727], ["N", 0.1667, 0.3333, 0.0727], ["N", 0.3333, 0.6667, 0.0727], ["N", 0.3333, 0.1667, 0.0727], ["N", 0.5, 0.5, 0.0727], ["N", 0.6667, 0.8333, 0.0727], ["N", 0.5, 0.0, 0.0727], ["N", 0.6667, 0.3333, 0.0727], ["N", 0.8333, 0.6667, 0.0727], ["N", 0.8333, 0.1667, 0.0727], ["Ga", 0.0, 0.5, 0.1166], ["Ga", 0.1667, 0.8333, 0.1166], ["Ga", 0.0, 0.0, 0.1166], ["Ga", 0.1667, 0.3333, 0.1166], ["Ga", 0.3333, 0.6667, 0.1166], ["Ga", 0.3333, 0.1667, 0.1166], ["Ga", 0.5, 0.5, 0.1166], ["Ga", 0.6667, 0.8333, 0.1166], ["Ga", 0.5, 0.0, 0.1166], ["Ga", 0.6667, 0.3333, 0.1166], ["Ga", 0.8333, 0.6667, 0.1166], ["Ga", 0.8333, 0.1667, 0.1166], ["N", 0.1667, 0.6667, 0.131], ["N", 0.3333, 1.0, 0.131], ["N", 0.1667, 0.1667, 0.131], ["N", 0.3333, 0.5, 0.131], ["N", 0.5, 0.8333, 0.131], ["N", 0.5, 0.3333, 0.131], ["N", 0.6667, 0.6667, 0.131], ["N", 0.8333, 1.0, 0.131], ["N", 0.6667, 0.1667, 0.131], ["N", 0.8333, 0.5, 0.131], ["N", 0.0, 0.8333, 0.131], ["N", 1.0, 0.3333, 0.131], ["Ga", 0.1667, 0.6667, 0.1749], ["Ga", 0.3333, 1.0, 0.1749], ["Ga", 0.1667, 0.1667, 0.1749], ["Ga", 0.3333, 0.5, 0.1749], ["Ga", 0.5, 0.8333, 0.1749], ["Ga", 0.5, 0.3333, 0.1749], ["Ga", 0.6667, 0.6667, 0.1749], ["Ga", 0.8333, 1.0, 0.1749], ["Ga", 0.6667, 0.1667, 0.1749], ["Ga", 0.8333, 0.5, 0.1749], ["Ga", 0.0, 0.8333, 0.1749], ["Ga", 1.0, 0.3333, 0.1749], ["N", 0.0, 0.5, 0.1892], ["N", 0.1667, 0.8333, 0.1892], ["N", 0.0, 0.0, 0.1892], ["N", 0.1667, 0.3333, 0.1892], ["N", 0.3333, 0.6667, 0.1892], ["N", 0.3333, 0.1667, 0.1892], ["N", 0.5, 0.5, 0.1892], ["N", 0.6667, 0.8333, 0.1892], ["N", 0.5, 0.0, 0.1892], ["N", 0.6667, 0.3333, 0.1892], ["N", 0.8333, 0.6667, 0.1892], ["N", 0.8333, 0.1667, 0.1892], ["Ga", 0.0, 0.5, 0.2332], ["Ga", 0.1667, 0.8333, 0.2332], ["Ga", 0.0, 0.0, 0.2332], ["Ga", 0.1667, 0.3333, 0.2332], ["Ga", 0.3333, 0.6667, 0.2332], ["Ga", 0.3333, 0.1667, 0.2332], ["Ga", 0.5, 0.5, 0.2332], ["Ga", 0.6667, 0.8333, 0.2332], ["Ga", 0.5, 0.0, 0.2332], ["Ga", 0.6667, 0.3333, 0.2332], ["Ga", 0.8333, 0.6667, 0.2332], ["Ga", 0.8333, 0.1667, 0.2332], ["N", 0.1667, 0.6667, 0.2475], ["N", 0.3333, 1.0, 0.2475], ["N", 0.1667, 0.1667, 0.2475], ["N", 0.3333, 0.5, 0.2475], ["N", 0.5, 0.8333, 0.2475], ["N", 0.5, 0.3333, 0.2475], ["N", 0.6667, 0.6667, 0.2475], ["N", 0.8333, 1.0, 0.2475], ["N", 0.6667, 0.1667, 0.2475], ["N", 0.8333, 0.5, 0.2475], ["N", 0.0, 0.8333, 0.2475], ["N", 1.0, 0.3333, 0.2475], ["H", 0.3333, 1.0, 0.2704], ["H", 0.1667, 0.1667, 0.2704], ["H", 0.3333, 0.5, 0.2704], ["H", 0.5, 0.8333, 0.2704], ["H", 0.6667, 0.6667, 0.2704], ["H", 0.6667, 0.1667, 0.2704], ["H", 0.8333, 0.5, 0.2704], ["H", 0.0, 0.8333, 0.2704], ["H", 1.0, 0.3333, 0.2704], ["N", 0.9502, 0.3206, 0.7319], ["O", 0.4608, 0.0382, 0.8998], ["Hf", 0.0096, 0.6883, 0.6979], ["O", 0.8834, 0.0409, 0.8438], ["Hf", 0.9537, 0.6392, 0.8789], ["O", 0.5998, 0.0265, 0.7681], ["N", 0.126, 0.1341, 0.8094], ["Hf", 0.7063, 0.398, 0.816], ["O", 0.1704, 0.8145, 0.6693], ["O", 0.7192, 0.2049, 0.9069], ["Si", 0.2693, 0.7192, 0.8063], ["O", 0.6926, 0.8227, 0.7933], ["O", 0.3432, 0.593, 0.8667], ["O", 0.0516, 0.1662, 0.712], ["Hf", 0.9677, 0.7277, 0.808], ["O", 0.2378, 0.4361, 0.711], ["O", 0.0121, 0.8806, 0.7753], ["N", 0.3346, 0.8268, 0.8377], ["O", 0.3125, 0.6086, 0.9581], ["Hf", 0.1965, 0.9069, 0.7533], ["Hf", 0.6864, 0.4735, 0.7476], ["O", 0.8867, 0.8366, 0.8256], ["N", 0.0551, 0.5345, 0.8959], ["N", 0.8405, 0.1718, 0.9545], ["Hf", 0.2845, 0.1902, 0.8389], ["O", 0.4669, 0.752, 0.7213], ["Hf", 0.9696, 0.9401, 0.8653], ["O", 0.5971, 0.6167, 0.9084], ["O", 0.1654, 0.7255, 0.7262], ["Hf", 0.8388, 0.3453, 0.6973], ["O", 0.1168, 0.7978, 0.9036], ["O", 0.51, 0.3512, 0.8986], ["O", 0.1516, 0.7519, 0.7899], ["O", 0.4938, 0.6125, 0.7645], ["Hf", 0.5695, 0.2214, 0.8802], ["O", 0.0111, 0.5087, 0.9572], ["Hf", 0.4882, 0.8037, 0.8651], ["O", 0.6291, 0.8782, 0.9005], ["O", 0.9809, 0.5111, 0.6711], ["Hf", 0.6416, 0.4772, 0.9323], ["O", 0.8745, 0.2058, 0.6691], ["O", 0.6775, 0.6442, 0.7202], ["O", 0.0165, 0.2894, 0.9067], ["Hf", 0.1422, 0.3399, 0.8045], ["O", 0.5774, 0.4604, 0.8397], ["Hf", 0.5906, 0.8458, 0.7586], ["O", 0.7945, 0.9687, 0.7421], ["O", 0.0504, 0.8737, 0.7164], ["Hf", 0.4706, 0.504, 0.8733], ["O", 0.9011, 0.1792, 0.7928], ["Hf", 0.1906, 0.6937, 0.9286], ["Si", 0.0997, 0.3174, 0.7288], ["Hf", 0.7519, 0.8042, 0.9222], ["O", 0.1727, 0.3144, 0.7608], ["O", 0.0226, 0.3321, 0.842], ["O", 0.408, 0.8098, 0.7852], ["Hf", 0.5173, 0.1303, 0.6982], ["O", 0.2035, 0.8118, 0.9618], ["O", 0.6998, 0.1169, 0.711], ["Hf", 0.8959, 0.3738, 0.9239], ["O", 0.7433, 0.3034, 0.854], ["O", 0.4604, 0.4698, 0.9601], ["Hf", 0.5802, 0.6088, 0.8046], ["O", 0.7763, 0.6677, 0.9549], ["O", 0.1802, 0.326, 0.9609], ["O", 0.1782, 0.0521, 0.8723], ["O", 0.2276, 0.1068, 0.7398], ["O", 0.8516, 0.5282, 0.7191], ["Hf", 0.4407, 0.5511, 0.7195], ["O", 0.3445, 0.0612, 0.7839], ["Hf", 0.2804, 0.9203, 0.8735], ["O", 0.3444, 0.7859, 0.8987], ["O", 0.3365, 0.1516, 0.674], ["O", 0.2727, 0.3367, 0.8615], ["O", 0.0749, 0.8079, 0.8483], ["O", 0.3501, 0.3838, 0.805], ["O", 0.9982, 0.0151, 0.669], ["O", 0.0161, 0.0088, 0.9615], ["Hf", 0.4808, 0.0144, 0.8084], ["O", 0.6782, 0.8709, 0.9571], ["Hf", 0.348, 0.256, 0.7696], ["O", 0.5399, 0.5596, 0.6733], ["Hf", 0.8316, 0.0392, 0.6991], ["N", 0.4814, 0.9737, 0.6712], ["O", 0.6138, 0.9947, 0.8413], ["Hf", 0.9983, 0.1484, 0.9376], ["N", 0.7118, 0.8471, 0.6755], ["Si", 0.6989, 0.6922, 0.6849], ["O", 0.6566, 0.2865, 0.7317], ["O", 0.2114, 0.5534, 0.8071], ["Hf", 0.7707, 0.2209, 0.7607], ["Hf", 0.1533, 0.0627, 0.698], ["O", 0.5683, 0.6877, 0.8451], ["O", 0.5055, 0.0081, 0.9607], ["Hf", 0.9177, 0.985, 0.7946], ["Hf", 0.3407, 0.8032, 0.696], ["O", 0.9108, 0.9977, 0.9061], ["O", 0.6787, 0.2024, 0.8049], ["N", 0.4297, 0.1215, 0.8448], ["O", 0.6596, 0.3019, 0.6712], ["O", 0.3073, 0.4509, 0.9118], ["O", 0.8154, 0.4202, 0.7764], ["O", 0.8004, 0.4894, 0.9076], ["O", 0.367, 0.9816, 0.7238], ["O", 0.7523, 0.6034, 0.7893], ["Hf", 0.6326, 0.0245, 0.9304], ["Hf", 0.8105, 0.1708, 0.8353], ["O", 0.3173, 0.6529, 0.6692], ["O", 0.4635, 0.3864, 0.7341], ["O", 0.6676, 0.3517, 0.9594], ["O", 0.8826, 0.5598, 0.8363], ["Si", 0.3189, 0.4684, 0.947], ["Hf", 0.1518, 0.4316, 0.8772], ["O", 0.8299, 0.6768, 0.6705], ["O", 0.551, 0.3511, 0.7836], ["O", 0.8581, 0.7572, 0.888]]}, "definitions": "The barrier for holes is the channel's valence edge less the insulator's, and that for electrons is the insulator's conduction edge less the channel's. By our own rule, the glass's valence edge passes over one filled level for every 20 anions, which in oxides usually puts it 0.2 to 0.7 eV under the highest, and with nitrogen can put it further. Its conduction edge passes over up to as many empty levels that are spread over fewer than ten atoms.", "run_times": ["r²SCAN and HSE06 on the channel's crystal (4 atoms): 11 s on 16 vCPUs (Intel Xeon).", "melt, quench and vibrations of the glass with PET-MAD, 6 runs (102 atoms): 1,376 to 2,090 s each on 4 vCPUs (AMD EPYC).", "r²SCAN relaxation of the glass in the DFT code, 6 runs (102 atoms): 232 to 1,057 s each on 16 vCPUs (Intel Xeon).", "levels of the glass in the DFT code, once with HSE06 and twice with dielectric-dependent PBE0, 6 runs (102 atoms): 679 to 947 s each on 16 vCPUs (Intel Xeon).", "melt and quench of the insulator on the channel with PET-MAD, 10 runs (284 atoms): 782 to 2,667 s each on 16 vCPUs (AMD EPYC, Intel Xeon).", "r²SCAN relaxation of the stack in the DFT code, 10 runs (374 atoms): 452 to 1,276 s each on 16 vCPUs (Intel Xeon)."]}